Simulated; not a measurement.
{"formula": "CsB9H14", "space_group": "P-1", "property": "Seebeck coefficient against doping and temperature", "of": {"carriers": "electrons"}, "method": {"name": "Boltzmann equation at a constant relaxation time, on HSE06's bands with spin–orbit coupling, as our own script fitted them to its levels and r²SCAN's", "program": "The DFT code and BoltzTraP2 26.3.1", "known_error": "In our only tests with gaps over 1 eV in r²SCAN, on three oxides and TiCoSb, whose gaps reach 2.2 eV, it fell short of all 14 measured coefficients, typically by a third. Our checks add no k-points between the lines that a note describes, so a value can occasionally be off by several times what they show, above all where many bands cross near an edge, as in a supercell."}, "notes": ["Each mass is that of one parabolic band with as many electrons and the same conductivity or Seebeck coefficient.", "The values without an axis are for grains of all orientations side by side. In so low a symmetry the axes are the conductivity's principal ones, which are found anew at each doping and temperature.", "While one sign of carrier conducts, the coefficient depends on how the relaxation time changes with energy, and not on its length. The second set of values has scattering in proportion to the density of states, which in doped crystals missed measurements by more, nearly always falling short, and sometimes had the wrong sign.", "The highest power factor is sought among the dopings of 10¹⁷ to 10²¹ per cm³ that give the coefficient the carriers' own sign, and leave the Fermi level within 0.5 eV of the gap.", "Doping only moves the Fermi level in the static crystal's bands, which is crude at 10²¹ per cm³. Phonon drag and polarons are left out, and whether the crystal can be so doped or so heated isn't calculated.", "The remaining notes are on the crystal's structure and ground state.", "The gap in r²SCAN is typically 20 to 30% too narrow, by our tests."], "values": {"net_doping_per_cm3": [1e+18, 1e+19, 1e+20, 1e+21], "seebeck_coefficient_microvolt_per_K": {"300 K": [-666, -468, -272, -93], "600 K": [-727, -529, -331, -132], "900 K": [-748, -550, -351, -147]}, "seebeck_coefficient_with_scattering_by_density_of_states_microvolt_per_K": {"300 K": [-634, -436, -242, -78], "600 K": [-705, -507, -309, -115], "900 K": [-733, -535, -336, -135]}, "seebeck_coefficient_by_axis_microvolt_per_K": {"best conducting": {"300 K": [-678, -479, -282, -95], "600 K": [-731, -533, -334, -132], "900 K": [-750, -551, -352, -147]}, "second": {"300 K": [-634, -435, -240, -76], "600 K": [-707, -509, -312, -122], "900 K": [-736, -538, -339, -139]}, "third": {"300 K": [-671, -473, -278, -107], "600 K": [-742, -543, -345, -149], "900 K": [-763, -564, -365, -162]}}, "conductivity_over_relaxation_time_1e18_per_ohm_m_s": {"300 K": [0.008, 0.08, 0.78, 6.7], "600 K": [0.0065, 0.064, 0.64, 5.6], "900 K": [0.0052, 0.052, 0.51, 4.5]}, "conductivity_over_relaxation_time_by_axis_1e18_per_ohm_m_s": {"best conducting": {"300 K": [0.016, 0.16, 1.6, 15], "600 K": [0.014, 0.14, 1.4, 12], "900 K": [0.011, 0.11, 1.1, 10]}, "second": {"300 K": [0.0058, 0.058, 0.54, 3.4], "600 K": [0.0038, 0.038, 0.36, 2.9], "900 K": [0.0028, 0.028, 0.28, 2.3]}, "third": {"300 K": [0.0019, 0.019, 0.18, 1.7], "600 K": [0.0016, 0.016, 0.16, 1.5], "900 K": [0.0014, 0.014, 0.14, 1.3]}}, "fermi_level_above_the_conduction_band_bottom_eV": {"300 K": [-0.14, -0.08, -0.02, 0.07], "600 K": [-0.34, -0.22, -0.1, 0.05], "900 K": [-0.55, -0.37, -0.19, 0.02]}, "conductivity_mass_in_electron_masses": {"300 K": [3.5, 3.5, 3.6, 4.2], "600 K": [4.4, 4.4, 4.4, 5.0], "900 K": [5.4, 5.4, 5.5, 6.2]}, "seebeck_mass_in_electron_masses": {"300 K": [3.8, 3.8, 3.8, 3.3], "600 K": [3.1, 3.1, 3.0, 2.6], "900 K": [2.4, 2.4, 2.4, 2.0]}, "highest_power_factor_over_relaxation_time_1e10_W_per_m_K2_s": {"300 K": 7.6, "600 K": 11, "900 K": 11}, "doping_at_that_power_factor_per_cm3": {"300 K": 4e+20, "600 K": 5e+20, "900 K": 6e+20}, "seebeck_coefficient_at_that_power_factor_microvolt_per_K": {"300 K": -166, "600 K": -185, "900 K": -196}, "gap_of_these_bands_eV": 4.72}, "structure": {"cell": {"a": 5.717, "b": 8.786, "c": 9.808, "alpha": 87.53, "beta": 83.55, "gamma": 81.73}, "sites": [["Cs", "2i", 0.0887, 0.2814, 0.2844], ["B", "2i", 0.1127, 0.1405, 0.7712], ["B", "2i", 0.1391, 0.3148, 0.8521], ["B", "2i", 0.177, 0.3044, 0.6691], ["B", "2i", 0.2571, 0.1292, 0.9183], ["B", "2i", 0.2838, 0.1142, 0.6148], ["B", "2i", 0.3508, 0.9951, 0.7698], ["B", "2i", 0.3819, 0.3851, 0.7531], ["B", "2i", 0.4062, 0.296, 0.9179], ["B", "2i", 0.4655, 0.2757, 0.5813], ["H", "2i", 0.0305, 0.6058, 0.0946], ["H", "2i", 0.0782, 0.9013, 0.2215], ["H", "2i", 0.1806, 0.0809, 1.0268], ["H", "2i", 0.0342, 0.3855, 0.6084], ["H", "2i", 0.199, 0.0683, 0.5213], ["H", "2i", 0.2959, 0.8679, 0.785], ["H", "2i", 0.3385, 0.7318, 0.3821], ["H", "2i", 0.4505, 0.3592, 0.0145], ["H", "2i", 0.4166, 0.5158, 0.7409], ["H", "2i", 0.4303, 0.688, 0.1827], ["H", "2i", 0.4604, 0.3369, 0.4699], ["H", "2i", 0.4401, 0.0028, 0.2321], ["H", "2i", 0.5081, 0.1192, 0.5806], ["H", "2i", 0.482, 0.1473, 0.9281]], "relaxed_in": "r²SCAN", "starting_structure": "a measured one from the Crystallography Open Database"}, "ground_state": {"method": "r²SCAN", "program": "dft", "energy_above_hull_meV_per_atom": 71, "magnetic_order": "none"}, "notes_on_the_results": {"notes": ["The bands are r²SCAN's, corrected by a fit to HSE06's own levels at 43 k-points. Near the edges the fit misses a point that is left out of it by about 2 meV, on average.", "The bands have a gap of 4.72 eV, against a gap of 4.06 eV in r²SCAN with spin–orbit coupling.", "Within 0.3 eV of their bottom, the conduction bands have minima at the zone-boundary point k = (0.5, 0.5, 0) (one valley) and at the zone-boundary point k = (0.5, 0.5, 0) (one valley, 0.07 eV higher). Here k is in the reciprocal axes of the conventional cell. Valleys with a barrier of under 15 meV between them count as one. Where two bands cross, the interpolation can make the crossing look like a valley.", "The sums count the calculated bands' states within 1.2 eV of the band edges, with BoltzTraP2's limit on the Fermi function's argument (fd._FD_XMAX) set to 60. For the second set, our script finds the mean squared velocity at each energy in bins of 0.005 meV, on up to eight randomly shifted k-meshes.", "BoltzTraP2 interpolated the bands from 715 k-points that symmetry leaves distinct, and misses further points near the edges by about 1 meV. The crystal's lattice planes lie up to 9.7 Å apart, so each k-point near a band edge was put on a line of 16 across the zone, at right angles to those planes. As a check, the sums were repeated with lines of half as many, and with a Fourier series that is smoother from one line to the next, each time with other random shifts. That changes the given tables of Seebeck coefficients and conductivities by 1% or less, with a coefficient's size taken as at least 86 μV/K and at most 500."]}, "run_times": {"this_property": ["r²SCAN+SOC single point with band energies, 3 runs (48 atoms, 24 k-points): from 19 s (bands at 6 k-points) to 94 s (bands at 132 k-points) on 16 vCPUs (AMD EPYC), summing to 2.6 min.", "Gaussian-process model of a hybrid's correction to the bands, 3 runs: 1 s each on 4 vCPUs (Intel Xeon), summing to 3 s.", "HSE06+SOC single point with band energies, 2 runs (48 atoms, 8 k-points, light settings): 2.5 min (bands at 21 k-points) and 2.6 min (bands at 16 k-points) on 16 vCPUs (AMD EPYC).", "r²SCAN+SOC single point with band energies, 5 runs (48 atoms, 24 k-points): from 87 s (bands at 118 k-points) to 4.0 min (bands at 119 k-points) on 16 vCPUs (Intel Xeon), summing to 15 min.", "BoltzTraP2, band interpolation and Boltzmann transport, 3 runs (48 atoms, 6 bands): from 14 s (359 irreducible k-points) to 16 s (715 irreducible k-points) on 4 vCPUs (AMD EPYC), summing to 45 s.", "BoltzTraP2, band interpolation and search for valleys (48 atoms, 6 bands, 129 irreducible k-points): 2 s on 4 vCPUs (AMD EPYC).", "Together these used 6.2 vCPU-hours."]}}